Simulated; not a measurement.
{"formula": "Ca2Al2O5", "space_group": "Ima2", "property": "elastic stiffness", "method": {"name": "r²SCAN, from the stresses under strains of about 1% with the atoms relaxed, at 0 K", "program": "dft", "known_error": "In our tests of r²SCAN on semiconductors and insulators without moments, the bulk modulus was typically 6% from the measured one (167 crystals), and the shear modulus 4%, mostly too high (57)."}, "notes": ["The constants are the independent ones, in Voigt's notation, with x along a and y in the plane of a and b.", "The first three moduli are a polycrystal's, as Hill's means of Reuss's and Voigt's bounds, and they give the sound speeds and the Debye temperature. The hydrostatic bulk modulus is a single crystal's, in the limit of zero pressure. The minimum conductivity is Cahill's estimate of what vibrations alone would carry in the same solid fully disordered, at high temperature, and isn't the crystal's.", "An elastically stable crystal can still have unstable vibrations.", "The remaining notes are on the crystal's structure and ground state.", "The measured crystal that matches it was made under high pressure, and may be only metastable at normal pressure.", "The gap in r²SCAN is typically 20 to 30% too narrow, by our tests."], "structure": {"cell": {"a": 14.376, "b": 5.403, "c": 5.227}, "sites": [["Ca", "8c", 0.1073, 0.0245, 0], ["Al", "4a", 0, 0, 0.4937], ["Al", "4b", 0.25, 0.5745, 0.043], ["O", "4b", 0.25, 0.6364, 0.3795], ["O", "8c", 0.0103, 0.7477, 0.2448], ["O", "8c", 0.1412, 0.0561, 0.4794]], "relaxed_in": "r²SCAN", "starting_structure": "a measured one from the Crystallography Open Database"}, "values": {"bulk_modulus_GPa": 155, "shear_modulus_GPa": 85.5, "young_modulus_GPa": 217, "poisson_ratio": 0.27, "elastically_stable": true, "elastic_constants_GPa": {"C11": 238, "C12": 138, "C13": 104, "C22": 276, "C23": 57.5, "C33": 285, "C44": 73.5, "C55": 97.3, "C66": 108}, "density_g_per_cm3": 3.5, "hydrostatic_bulk_modulus_GPa": 155, "bulk_modulus_bounds_GPa": [155, 155], "shear_modulus_bounds_GPa": [82.0, 89.0], "universal_anisotropy_index": 0.43, "bulk_over_shear_modulus": 1.82, "young_moduli_along_x_y_z_GPa": [147, 195, 239], "linear_compressibilities_along_x_y_z_per_TPa": [1.89, 2.18, 2.38], "longitudinal_sound_speed_km_per_s": 8.77, "transverse_sound_speed_km_per_s": 4.94, "mean_sound_speed_km_per_s": 5.5, "debye_temperature_K": 730, "minimum_lattice_thermal_conductivity_W_per_m_K": 2.1}, "measured": ["Measured: density 3.481 g/cm³ (X-ray density).", "Measured: density 3480 kg/m³, or 3.48 g/cm³ (orthorhombic, prepared at 2500 MPa, X-ray density)."], "ground_state": {"method": "r²SCAN", "program": "dft", "energy_above_hull_meV_per_atom": 0, "magnetic_order": "none"}, "run_times": {"this_property": ["r²SCAN relaxation in a fixed cell for the elastic constants, 7 runs (18 atoms, 120 k-points): from 13 s (4 steps) to 48 s (6 steps) on 16 vCPUs (AMD EPYC), summing to 3.1 min."]}}